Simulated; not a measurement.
{"formula": "Pd2CuAu", "space_group": "P4/mmm", "property": "plasma frequency and Fermi velocity", "method": {"name": "r²SCAN", "program": "The DFT code and BoltzTraP2 26.3.1", "known_error": "In our tests on 28 metals, its plasma frequencies missed the measured ones by 13% in the median and were mostly too high, most of all in the magnets Fe and FeSn, at 1.7 and 2.6 times the measured."}, "notes": ["BoltzTraP2 interpolated the bands from 2028 irreducible k-points. The sums over the Fermi surface are at 300 K, without spin–orbit coupling. The plasma frequency is Drude's, unscreened. All electrons are taken to have one mean free path λ, which isn't calculated. Correlations that make electrons heavier are left out."], "caution": "The crystal's structure or ground state is in some doubt; see the notes after the results.", "values": {"plasma_frequency_eV": 6.29, "rms_fermi_velocity_1e5_m_per_s": 6.49, "resistivity_times_mean_free_path_1e-16_ohm_m2": 9.44, "lowest_plasma_frequency_eV": 6.27, "highest_plasma_frequency_eV": 6.34, "resistivity_times_mean_free_path_along_best_axis_1e-16_ohm_m2": 9.06, "resistivity_times_mean_free_path_along_worst_axis_1e-16_ohm_m2": 10.3}, "structure": {"cell": {"a": 3.876, "c": 3.938}, "sites": [["Pd", "2e", 0, 0.5, 0.5], ["Cu", "1a", 0, 0, 0], ["Au", "1c", 0.5, 0.5, 0]], "relaxed_in": "r²SCAN", "starting_structure": "a calculated one from the Alexandria database"}, "ground_state": {"method": "r²SCAN", "program": "dft", "energy_above_hull_meV_per_atom": 20, "magnetic_order": "none"}, "notes_on_the_results": {"notes": ["The plasma frequency is 6.27 eV in the ab plane and 6.34 along c, with a root mean square of 6.29. On their own k-mesh, these sums have 0.53 states per eV and atom at the Fermi level.", "The resistivity times λ is 9.06 × 10⁻¹⁶ Ω m² in the ab plane and 10.3 along c, with a harmonic mean of 9.44.", "The remaining notes are on the crystal's structure and ground state.", "Another structure of this formula, one from Alexandria in space group P4/mmm too but with its atoms arranged differently, lies 8 meV per atom below the crystal."]}, "run_times": {"this_property": ["r²SCAN single point with band energies, 6 runs (4 atoms, 686 k-points): from 6 s (bands at 128 k-points) to 8 s (bands at 320 k-points) on 4 vCPUs (AMD EPYC), summing to 44 s.", "r²SCAN single point with band energies, 2 runs (4 atoms, 686 k-points, bands at 1,014 k-points): 4 to 27 s each on 16 vCPUs.", "BoltzTraP2, band interpolation and Boltzmann transport, 4 runs (4 atoms, 6 bands): from 12 s (128 irreducible k-points) to 35 s (2,028 irreducible k-points) on 4 vCPUs (Intel Xeon), summing to 75 s.", "Together these used 16 vCPU-minutes."]}}